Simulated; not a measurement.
{"material": "amorphous Ga₂₂Se₇₈", "nominal_atomic_percent": {"Ga": 22.0, "Se": 78.0}, "how_its_cells_were_made": "A learned potential (a NEP) cooled 6 melts of about 100 atoms (starting temperature 1200 K) at 0.7 K/ps, under 0.3 GPa, and another, PET-MAD, annealed them. VASP, in r²SCAN+rVV10 without spin, then relaxed each glass's atoms and volume at 0 K. The melts were cooled under a load, which was chosen to bring six trial glasses near their measured densities. So fast a quench leaves more disorder than a real glass has, and the composition may really crystallise or unmix.", "cell": "Number 6 of 6. One cell's values scatter about the glass's.", "atoms_in_the_cell": {"Ga": 22, "Se": 78}, "structure": {"method": "A learned potential's quench, last relaxed in r²SCAN+rVV10 by our DFT code.", "cubic_cell_side_angstrom": 14.138, "positions_angstrom": {"Ga": [[3.94, 11.51, 10.2], [10.27, 7.38, 0.03], [0.6, 9.62, 1.52], [12.95, 9.68, 13.03], [6.71, 5.29, 6.26], [7.43, 5.16, 13.8], [9.06, 7.86, 7.12], [9.71, 3.9, 7.77], [6.64, 12.23, 12.57], [1.0, 10.26, 5.22], [8.33, 6.13, 9.97], [7.4, 12.57, 9.58], [10.63, 4.17, 1.36], [5.29, 14.0, 1.46], [3.6, 11.45, 13.86], [11.13, 6.02, 4.79], [3.78, 11.06, 3.43], [8.71, 13.48, 1.35], [3.82, 12.13, 6.42], [10.26, 13.01, 11.82], [11.74, 11.64, 1.03], [6.92, 13.29, 4.75]], "Se": [[9.49, 8.06, 10.75], [8.92, 11.44, 2.65], [10.68, 9.84, 13.94], [7.03, 6.99, 8.05], [3.59, 7.12, 13.37], [6.82, 10.77, 8.11], [11.94, 6.16, 1.22], [3.02, 9.75, 1.57], [7.93, 7.32, 0.44], [1.13, 4.39, 1.78], [6.48, 5.72, 11.52], [10.27, 0.08, 5.4], [5.42, 13.39, 10.77], [13.98, 11.58, 0.22], [11.97, 3.1, 7.39], [1.11, 2.93, 6.33], [5.33, 3.91, 0.28], [6.22, 3.53, 10.64], [9.01, 3.41, 13.95], [1.4, 8.61, 10.63], [2.09, 12.35, 4.56], [7.15, 6.46, 4.15], [8.81, 12.43, 6.05], [0.06, 6.71, 9.94], [0.73, 2.85, 10.14], [3.47, 7.59, 11.03], [0.1, 7.05, 6.3], [10.76, 13.68, 0.07], [0.48, 1.15, 13.36], [11.11, 6.86, 11.94], [5.43, 9.66, 9.69], [3.16, 13.64, 0.63], [2.49, 12.04, 8.35], [2.65, 8.59, 5.76], [10.72, 6.15, 7.17], [0.75, 1.68, 4.39], [8.05, 0.88, 3.33], [10.48, 8.04, 3.68], [11.78, 2.69, 4.09], [9.85, 4.13, 3.83], [8.58, 11.35, 11.4], [1.18, 5.89, 8.07], [5.99, 1.83, 2.71], [11.85, 9.79, 6.39], [7.76, 3.2, 6.61], [9.34, 0.94, 11.05], [4.36, 2.2, 8.29], [13.45, 5.37, 4.82], [12.45, 12.56, 10.92], [8.46, 8.44, 4.82], [12.28, 13.72, 6.46], [8.77, 0.24, 8.88], [13.71, 4.0, 11.83], [4.36, 4.84, 5.84], [9.49, 4.12, 10.1], [11.17, 11.67, 3.31], [3.92, 3.79, 10.06], [5.31, 13.98, 6.31], [12.55, 2.11, 12.67], [4.96, 4.76, 3.58], [2.2, 2.55, 2.74], [10.26, 9.77, 8.11], [2.26, 11.32, 11.89], [1.78, 6.22, 3.12], [4.64, 9.92, 5.45], [7.07, 0.06, 13.92], [3.51, 4.78, 13.24], [12.66, 10.23, 10.72], [5.92, 12.05, 2.85], [2.27, 1.36, 7.73], [12.13, 0.98, 8.36], [1.32, 0.74, 11.25], [12.09, 2.27, 1.79], [13.63, 9.39, 3.6], [4.01, 6.72, 2.58], [5.72, 10.42, 13.68], [13.85, 10.66, 7.29], [0.14, 7.93, 13.98]]}}, "density": {"method": "The volume that VASP's r²SCAN+rVV10 gave after the learned potential's quench.", "known_error": "It was about 4% under the measured density in 32 chalcogenide glasses and films.", "g_per_cm3": 4.52}, "thermal_conductivity": {"method": "Calculated by the harmonic theory of Allen and Feldman, in r²SCAN+rVV10 without spin, by our plane-wave PAW DFT code. That relaxed the cell's atoms again at its volume, to 0.003 eV/Å, and found its force constants by perturbation theory, at 420 eV and Γ. They were interpolated to 4×4×4 wavevectors. The long-ranged forces of the Born charges are left out in this cell, where the filled and empty levels at that k-point, which may be a defect's, lie within 0.5 eV, and the levels there are smeared by 0.05 eV. A mode's diffusivity sums its couplings to the others by the heat flux, and we gave that sum's delta function a Gaussian's standard deviation of 0.39 meV, which is four spacings of the lower half of the modes. The modes have Bose–Einstein statistics, and the structure is frozen at every temperature. Anharmonicity, the long free paths of sound waves, any electrons' heat and a film's interfaces are left out.", "known_error": "It usually reads low, and it failed its check on changes. For about 35 chalcogenide glasses and films at room temperature, it gave a median of about 0.75 of the measured value, and 0.6 to 1.15 for eight in ten. Most bulk selenides read about 0.7, as did Ge₂Sb₂Te₅, the best-measured film, while one laboratory's films and two Te-rich glasses mostly read high. It followed the changes among bulk Ge–Ga–Se glasses, but among like tellurides it did worse than assuming none. Other temperatures are unchecked, and many such glasses soften or crystallise below 600 K.", "at_300_k_w_per_m_k": 0.159, "along_x_y_and_z_at_300_k_w_per_m_k": [0.167, 0.116, 0.194], "by_temperature_w_per_m_k": {"100 K": 0.145, "150 K": 0.153, "200 K": 0.156, "250 K": 0.158, "300 K": 0.159, "400 K": 0.16, "500 K": 0.161, "600 K": 0.161}}, "run_times": ["r²SCAN+rVV10 relaxation, perturbation theory and Allen–Feldman sums in our DFT code (100 atoms): 2,537 s on 16 vCPUs (AMD EPYC)."]}